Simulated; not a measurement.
{"fragment": "Al(CH3)2Cl", "formula": "AlC2H6Cl", "covered_by": "CH2CHCH2*, 3 in the cell, or 3.2 a nm²", "face": "NiAl(110)", "about": "Part of a network of reactions for the thermal atomic layer deposition of NiAl on itself. The slab was cut from the crystal at rev-vdW-DF2's lattice (a = 2.881 Å), and is 6.2 Å thick, with its lowest 50% of atoms held and Al and Ni outermost. In rev-vdW-DF2 it had the lowest surface energy of 8 endings of 5 low-index faces that aren't polar, each in its smallest cell, at chemical potentials midway between those of the film's equilibria with its two neighbouring solids. In rev-vdW-DF2's tests of this slab with Cl, CO and an adatom, a finer k-mesh than the energies' moved an energy of adsorption by up to 0.02 eV (1.2%), a wider cell (where the site was the same) by 0.01 eV (1.1%), and more held layers by 0.04 eV (2.9%), where the percentages are of those energies' mean size.", "method": "Plane-wave PAW DFT in our DFT code. rev-vdW-DF2 made the structures and vibrations, from starts that learned potentials proposed, and r²SCAN+rVV10, optB88-vdW and RPBE are single points on those structures. optB88-vdW is close kin to rev-vdW-DF2, so their agreement shows little. RPBE has no dispersion, so it binds large fragments too weakly, to the slab and to each other. A star marks what is adsorbed. Energies are electronic, with no zero-point energy unless they say so. PET-MAD ran with D3 dispersion. The slab is Al32Ni32, with its lowest 32 atoms held, in a cell of 0.94 nm² by 25 Å, with a dipole correction. Its k-mesh is 2×2 shifted for structures and 3×3 for energies, which are extrapolated from a Gaussian smearing of 0.2 eV. Each energy had a search for lower electronic states. rev-vdW-DF2's also tested for a magnet, and the other methods have spin only where it found one. In a bond or a structure the slab's atoms are marked (s) and the layer's (l), and z is from the slab's highest atom under the layer alone. Atoms count as bonded within 1.22 times the sum of their covalent radii plus 0.1 Å, and hollows of different stacking aren't told apart. Wavenumbers are with the slab held still, so by the reduced mass the stretch of a bond to one of its atoms is too low, by up to about half where that atom is much the lighter. The layer is held still too, so the stretch of a heavy atom's bond to one of its light atoms can be several times too low. The layer's copies are spectators, and whatever the equation names is added to them. Every structure has that same count, which stay whole on the slab but are arranged anew, and its energy is taken against the layer alone, as its own search arranged it, which needn't be the lowest way. What is added can squeeze the spectators into the rest of a small cell, which can cost more than on a wide face at this coverage. Only a metal atom that is added, bare or in a complex, may bond to spectators, and not if one of its ligands is their like. Any other bond to one counts as another species, and so as another step. Whether such a layer would form, or last at a process's temperature, isn't tested here.", "the_layer_alone_in_rev-vdW-DF2": {"copies_by_their_bonds": {"C to 1 Ni (×3)": 2, "C to 1 Al; C to 1 Ni (×2)": 1}}, "known_errors": ["Against 9 binding energies of H, O and small molecules on Ru, Rh and Ir, derived from measurements, the mean absolute error was 0.33 eV (29% of the mean size) in rev-vdW-DF2, 0.49 (43%) in r²SCAN+rVV10, 0.33 (29%) in optB88-vdW and 0.29 (25%) in RPBE. In rev-vdW-DF2, all of them were too strong. RPBE's error is mostly that of NH₃ and two alkanes, which it binds too weakly or not at all. In rev-vdW-DF2, 7 differences between them of over 0.2 eV (0.61 on average) were 25% off, and 100% had the right sign. So rev-vdW-DF2 missed our pass mark (0.2 eV and 25%, with differences under 50% off and 85% right in sign). Trends between faces are barely tested. No measured case had a halogen, a precursor or a large ligand, or was on Mo or a compound.", "In all 26 whole reactions that were checked against tabulated enthalpies (of metal halides, carbonyls and RuO₄), all four methods put the way from the gaseous precursor to the film too far uphill, by a mean 1.6 to 1.9 eV a molecule (47% to 57% of the mean size). Their spread doesn't show this error, and how it's shared among the steps is unknown.", "That check is of clean faces. Among spectators only two values were checked, water's binding among O on Ru and CO's barrier to burning among O on Rh (with 0.44 of a layer, against the measured 0.5), and the mean absolute error was 0.18 eV (20% of the mean size) in rev-vdW-DF2, 0.33 (37%) in r²SCAN+rVV10, 0.18 (21%) in optB88-vdW and 0.27 (30%) in RPBE. These are too few for a pass.", "A lower arrangement may exist. A fragment that is no step's reactant has seldom had such a start.", "Of 161 random states and tops on covered faces, a search twice as long from another seed found one lower by over 0.1 eV for 29 (18%), by 1.12 eV at most, and only a higher one for 25. It found one for 1 of the 2 that had none.", "In 14 random cases with no spin in the narrower cells, VASP's r²SCAN+rVV10 gave the saddles' heights over their two ends within 0.008 eV of this program's on average (1.0% of their mean size), and 0.04 eV at worst."], "search": "The learned potential PET-MAD relaxed 56 starts, and then 32 changes to the lowest. The starts brought the free molecule down onto the layer or into a hole in it, or took its poses from the clean face, so a lower form may lie behind a barrier. Another learned potential relaxed the lowest again. DFT relaxed 6 of the proposed structures.", "reaction": "Al(CH3)2Cl(g) → Al(CH3)2Cl*", "its_energy_eV": {"covered": {"rev-vdW-DF2": -1.12, "r²SCAN+rVV10": -1.4, "optB88-vdW": -1.15, "RPBE": 0.52, "range": "1.92 eV, 183% of their mean size (0.28 eV without RPBE)", "signs": "differ, but only by RPBE's"}, "clean": {"rev-vdW-DF2": -1.16, "r²SCAN+rVV10": -1.28, "optB88-vdW": -1.21, "RPBE": -0.26}}, "rise_from_the_clean_face_eV": {"rev-vdW-DF2": 0.04, "r²SCAN+rVV10": -0.12, "optB88-vdW": 0.07, "RPBE": 0.77, "range": "0.89 eV, 356% of their mean size (0.19 eV without RPBE)", "signs": "differ"}, "entrance": "PET-MAD pressed the molecule through the layer onto the slab and lifted it off in several ways, and DFT relaxed only the highest point of the lowest one or two, with the height of its centre held and springs that keep its bonds from stretching far, which can raise it. A point whose layer then moved by over 0.8 Å is passed over, so the easiest way in may be lower. It lay 2.6 Å from the slab, and at -0.67 eV against the free molecule in rev-vdW-DF2. So no clear barrier over the gas was seen, but the potential may hide one further in. The layer moved by up to 0.7 Å in that relaxation, so a point further in may lie higher.", "in_rev-vdW-DF2": {"bonded": "Al to 1 Ni; Cl to 1 Ni", "bonded_on_the_clean_face": "Al to 1 Al and 1 Ni; Cl to 1 Al", "bonds_to_the_slab_Å": {"Al1–Ni(s)": [2.49], "Cl10–Ni(s)": [2.46]}, "own_bonds_Å": {"Al1–C2": 2.0, "Al1–C6": 2.0, "Al1–Cl10": 2.34}, "bader_charge_e": -0.1, "bader_charges_e": {"Al1": 2.12, "C2": -0.67, "C6": -0.67, "Cl10": -0.75}, "work_function_eV": {"the_layer_alone": 3.77, "with_it": 4.23}, "wavenumbers_cm-1": "85 93 110 126 135 152 194 196 224 232 250 299 543 546 595 618 642 694 1151 1162 1397 1406 1409 1420 2913 2914 2973 2978 3013 3018", "to_the_nearest_spectators_Å": ["Cl10–H(l) 2.46", "Cl10–H(l) 2.62", "Cl10–H(l) 2.69"], "structure_Å": "Al1 0.00 0.00 2.22; C2 -1.47 0.70 3.38; H3 -1.98 -0.13 3.91; H4 -2.25 1.33 2.94; H5 -0.98 1.30 4.17; C6 0.98 -1.34 3.33; H7 0.28 -2.06 3.79; H8 1.43 -0.77 4.17; H9 1.80 -1.90 2.86; Cl10 1.50 1.79 2.32; Ni(s) -0.38 -0.44 -0.20; Ni(s) 1.26 1.79 -0.13; H(l) 2.72 3.92 2.23; H(l) 3.25 -0.17 2.26; H(l) 0.78 4.36 2.60"}, "run_times": ["a search for a fragment's layers with the learned potential PET-MAD (144 atoms): 3,710 s on 16 vCPUs (Intel Xeon).", "anneals by molecular dynamics, and relaxations with a learned potential, and not DFT (88 atoms): 107 s on one shared H100.", "relaxations with a learned potential, and not DFT, 2 runs (88 to 98 atoms): 1 s each on one shared H100.", "rev-vdW-DF2 relaxation of a slab in our DFT code, 11 runs (88 to 98 atoms): 68 to 525 s each on 16 vCPUs (AMD EPYC, Intel Xeon).", "rev-vdW-DF2 single point on a slab in our DFT code, with a search for lower electronic states, 7 runs (88 to 98 atoms): 22 to 260 s each on 16 vCPUs (AMD EPYC, Intel Xeon).", "a search for a fragment's poses with the learned potential PET-MAD (74 atoms): 633 s on 16 vCPUs (AMD EPYC).", "a search for a fragment's poses among spectators with the learned potential PET-MAD (98 atoms): 1,260 s on 16 vCPUs (Intel Xeon).", "r²SCAN+rVV10 single point on a slab in our DFT code, with a search for lower electronic states, 4 runs (88 to 98 atoms): 119 to 376 s each on 16 vCPUs (AMD EPYC, Intel Xeon).", "optB88-vdW single point on a slab in our DFT code, with a search for lower electronic states, 4 runs (88 to 98 atoms): 40 to 71 s each on 16 vCPUs (AMD EPYC, Intel Xeon).", "RPBE single point on a slab in our DFT code, with a search for lower electronic states, 4 runs (88 to 98 atoms): 24 to 60 s each on 16 vCPUs (AMD EPYC, Intel Xeon).", "rev-vdW-DF2 force constants of an adsorbate by finite differences in our DFT code, 2 runs (98 atoms): 654 to 678 s each on 16 vCPUs (Intel Xeon).", "rev-vdW-DF2 relaxation with a molecule's height held in our DFT code, with the learned potential PET-MAD choosing the steps, 2 runs (98 atoms): 67 to 293 s each on 16 vCPUs (AMD EPYC, Intel Xeon)."]}